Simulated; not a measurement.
{"formula": "La2Ni3Rh", "space_group": "R-3m", "property": "Bader charges", "method": {"name": "r²SCAN, with Bader's analysis of the density", "program": "our DFT code", "known_error": "In our tests on over 100 crystals, our DFT code's and VASP's mean charges of an element differed by 0.01 e in the median, and by about 0.3 e at most, in perchlorates, where our DFT code's match a calculation with all the electrons."}, "notes": ["A Bader charge is not an oxidation state: in a salt it's usually smaller, and in an alloy it also counts how the atoms share the space.", "Our own script averages the atoms' charges, and gives any maximum of the density on a bond between two like atoms of a non-metal or metalloid to those atoms.", "Electrons between the atoms, as in an electride, count as an atom's unless the density has a maximum there."], "structure": {"cell": {"a": 5.138, "c": 13.242}, "sites": [["La", "6c", 0, 0, 0.3774], ["Ni", "9d", 0.5, 0, 0.5], ["Rh", "3a", 0, 0, 0]], "relaxed_in": "r²SCAN", "starting_structure": "a calculated one from the Alexandria database"}, "values": {"mean_charges_e": {"La": 1.19, "Ni": -0.48, "Rh": -0.94}, "mean_basin_volumes_Å3": {"La": 19.4, "Ni": 14.5, "Rh": 18.7}}, "ground_state": {"method": "r²SCAN", "program": "our DFT code", "energy_above_hull_meV_per_atom": 42, "magnetic_order": "none"}, "run_times": {"this_property": ["Our DFT code, r²SCAN single point with Bader charges (6 atoms, 1,024 k-points): 23 s on 4 vCPUs (AMD EPYC)."]}}